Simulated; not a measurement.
{"material": "amorphous As₁₅Ge₁₂Se₆₃Te₁₀", "nominal_atomic_percent": {"As": 15.0, "Ge": 12.0, "Se": 63.0, "Te": 10.0}, "how_its_cells_were_made": "A learned potential (a NEP) cooled 6 melts of about 100 atoms (starting temperature 1200 K) at 0.7 K/ps, under 0.3 GPa, and another, PET-MAD, annealed them. VASP, in r²SCAN+rVV10 without spin, then relaxed each glass's atoms and volume at 0 K. The melts were cooled under a load, which was chosen to bring six trial glasses near their measured densities. So fast a quench leaves more disorder than a real glass has, and the composition may really crystallise or unmix.", "cell": "Number 3 of 6. One cell's values scatter about the glass's.", "atoms_in_the_cell": {"As": 14, "Ge": 12, "Se": 62, "Te": 10}, "structure": {"method": "A learned potential's quench, last relaxed in r²SCAN+rVV10 by our DFT code.", "cubic_cell_side_angstrom": 14.583, "positions_angstrom": {"As": [[2.62, 11.19, 5.78], [3.1, 5.77, 3.97], [8.59, 2.6, 3.85], [5.42, 12.01, 11.81], [1.8, 6.03, 13.28], [13.8, 7.8, 11.56], [6.43, 9.51, 13.83], [8.28, 9.26, 8.87], [12.75, 13.82, 12.87], [8.07, 0.23, 9.48], [2.5, 3.7, 10.81], [14.58, 9.72, 1.78], [12.88, 3.24, 1.4], [4.9, 7.86, 8.89]], "Ge": [[1.67, 1.89, 7.82], [1.23, 8.42, 4.6], [10.11, 11.93, 9.25], [10.19, 1.56, 6.62], [6.73, 1.19, 0.18], [3.94, 14.23, 9.53], [13.24, 10.77, 13.34], [10.73, 5.58, 3.29], [8.52, 2.74, 11.95], [13.05, 0.53, 6.8], [5.87, 14.02, 2.6], [14.09, 0.29, 1.3]], "Se": [[8.37, 0.08, 7.11], [5.55, 5.96, 3.61], [14.0, 7.64, 8.04], [7.44, 4.82, 12.44], [6.46, 3.54, 0.34], [6.24, 5.72, 8.84], [12.24, 8.62, 13.23], [10.53, 6.32, 7.48], [2.77, 3.59, 4.7], [14.34, 13.04, 2.81], [0.45, 2.32, 2.06], [11.15, 7.33, 1.77], [0.26, 1.82, 5.91], [7.8, 0.62, 12.71], [4.96, 1.7, 9.16], [10.21, 13.96, 10.38], [0.49, 3.11, 9.48], [2.07, 13.53, 5.61], [7.0, 8.88, 1.5], [4.85, 12.26, 8.45], [8.08, 11.54, 8.05], [1.19, 3.66, 12.9], [2.17, 9.36, 2.61], [9.77, 10.07, 10.69], [0.38, 14.29, 13.74], [13.41, 12.0, 11.34], [2.05, 13.41, 3.27], [13.11, 5.49, 11.79], [14.34, 6.63, 3.96], [11.57, 11.78, 7.35], [5.57, 11.69, 2.85], [4.06, 14.0, 11.91], [13.54, 12.95, 7.82], [1.96, 6.12, 1.02], [8.04, 0.03, 1.76], [3.58, 10.38, 12.05], [12.6, 8.63, 9.64], [11.8, 1.92, 8.31], [2.93, 10.95, 8.18], [1.68, 14.3, 8.81], [0.38, 10.25, 5.86], [3.15, 7.58, 10.54], [0.83, 10.38, 14.24], [8.59, 2.59, 9.59], [11.84, 1.01, 1.11], [4.6, 0.23, 0.71], [1.87, 5.76, 9.68], [2.81, 7.27, 5.91], [6.31, 11.92, 14.05], [4.01, 9.13, 14.01], [6.33, 9.13, 10.3], [3.81, 2.65, 7.1], [10.71, 3.07, 12.9], [12.37, 3.88, 3.66], [8.45, 9.6, 4.81], [8.75, 4.59, 2.46], [6.59, 6.08, 6.51], [4.11, 5.41, 12.77], [11.86, 12.26, 14.54], [9.26, 3.61, 5.96], [5.43, 0.4, 4.68], [11.5, 0.4, 5.0]], "Te": [[3.89, 3.24, 14.21], [5.92, 2.83, 4.02], [6.95, 11.7, 5.03], [12.85, 5.34, 7.81], [10.67, 5.61, 12.6], [5.49, 6.78, 1.2], [10.68, 7.38, 5.17], [8.69, 5.95, 10.4], [6.38, 8.68, 6.11], [13.92, 6.92, 1.44]]}}, "density": {"method": "The volume that VASP's r²SCAN+rVV10 gave after the learned potential's quench.", "known_error": "It was about 4% under the measured density in 32 chalcogenide glasses and films.", "g_per_cm3": 4.33}, "thermal_conductivity": {"method": "Calculated by the harmonic theory of Allen and Feldman, in r²SCAN+rVV10 without spin, by our plane-wave PAW DFT code. That relaxed the cell's atoms again at its volume, to 0.003 eV/Å, and found its force constants by perturbation theory, at 300 eV and Γ. They were interpolated to 4×4×4 wavevectors, with the long-ranged forces of the Born charges. A mode's diffusivity sums its couplings to the others by the heat flux, and we gave that sum's delta function a Gaussian's standard deviation of 0.37 meV, which is four spacings of the lower half of the modes. The modes have Bose–Einstein statistics, and the structure is frozen at every temperature. Anharmonicity, the long free paths of sound waves, any electrons' heat and a film's interfaces are left out.", "known_error": "It usually reads low, and it failed its check on changes. For about 35 chalcogenide glasses and films at room temperature, it gave a median of about 0.75 of the measured value, and 0.6 to 1.15 for eight in ten. Most bulk selenides read about 0.7, as did Ge₂Sb₂Te₅, the best-measured film, while one laboratory's films and two Te-rich glasses mostly read high. It followed the changes among bulk Ge–Ga–Se glasses, but among like tellurides it did worse than assuming none. Other temperatures are unchecked, and many such glasses soften or crystallise below 600 K.", "at_300_k_w_per_m_k": 0.148, "along_x_y_and_z_at_300_k_w_per_m_k": [0.12, 0.18, 0.144], "by_temperature_w_per_m_k": {"100 K": 0.135, "150 K": 0.142, "200 K": 0.145, "250 K": 0.147, "300 K": 0.148, "400 K": 0.149, "500 K": 0.149, "600 K": 0.149}}, "dielectric_response": {"method": "Perturbation theory in r²SCAN+rVV10 by our DFT code, on one shifted k-point, with the ions' part from the harmonic modes at Γ. One soft mode can dominate that part in a cell.", "known_error": "These weren't checked against measurements, and defect levels in a quenched cell's gap can inflate them. In 99 chalcogenide cells the electronic constant was a median 6% above that of a method in VASP, and the static one 9%. In this cell, the program warned that the k-points may be too few for this response.", "electronic_dielectric_constant": 8.13, "static_dielectric_constant": 13.6, "mean_born_charges_e": {"As": 1.69, "Ge": 2.56, "Se": -1.04, "Te": 1.04}}, "run_times": ["r²SCAN+rVV10 relaxation, perturbation theory with a field and Allen–Feldman sums in our DFT code (98 atoms): 1,138 s on 16 vCPUs (AMD EPYC)."]}